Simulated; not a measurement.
{"formula": "Sr2Ag3Ge", "space_group": "Pmm2", "property": "electric field gradients and quadrupole couplings", "method": {"name": "r²SCAN", "program": "dft", "known_error": "In our tests on 74 crystals, 83 quadrupole couplings of various elements lay typically 10% from the measured ones, and within 25% four times in five, though small ones can be far off."}, "notes": ["The gradients are for atoms at rest. Vzz is the tensor's principal value of largest size. A coupling is the size of eQVzz/h, for the isotope's tabulated quadrupole moment Q (Stone, IAEA, INDC(NDS)-0833, 2021). A site's number counts its element's sites in the structure's order."], "caution": "Some of these results are doubtful; see the notes after them.", "values": {"sites": {"Sr1": {"Vzz_1e21_V_per_m2": 1.41, "asymmetry": 0.37, "isotope": "87Sr", "quadrupole_coupling_size_MHz": 10.4, "highest_NQR_line_MHz": 1.72}, "Sr2": {"Vzz_1e21_V_per_m2": 3.31, "asymmetry": 0.0, "isotope": "87Sr", "quadrupole_coupling_size_MHz": 24.4, "highest_NQR_line_MHz": 4.07}, "Ag1": {"Vzz_1e21_V_per_m2": 10.2, "asymmetry": 0.52}, "Ag2": {"Vzz_1e21_V_per_m2": -16.2, "asymmetry": 1.0}, "Ag3": {"Vzz_1e21_V_per_m2": -12.1, "asymmetry": 0.94}, "Ge": {"Vzz_1e21_V_per_m2": 8.96, "asymmetry": 0.47, "Vzz_axis": "along a", "isotope": "73Ge", "quadrupole_coupling_size_MHz": 42.5, "highest_NQR_line_MHz": 6.95}}}, "structure": {"cell": {"a": 4.084, "b": 4.699, "c": 8.103}, "sites": [["Sr", "1a", 0, 0, 0], ["Sr", "1b", 0, 0.5, 0.5056], ["Ag", "1c", 0.5, 0, 0.3396], ["Ag", "1c", 0.5, 0, 0.6856], ["Ag", "1d", 0.5, 0.5, 0.1572], ["Ge", "1d", 0.5, 0.5, 0.8278]], "relaxed_in": "r²SCAN", "starting_structure": "a calculated one from the Alexandria database"}, "ground_state": {"method": "r²SCAN", "program": "dft", "energy_above_hull_meV_per_atom": 51, "magnetic_order": "none"}, "notes_on_the_results": {"notes": ["By Löwdin's projections, Ge's p orbital along the axis of Vzz holds 0.97 electrons, and the two across it 1.15 each on average. These counts move charge from anions to cations, so they compare only between sites with like neighbours, and to about 0.03 electron. In our tests an imbalance of under 0.2 electron followed the gradient poorly.", "At Sr1, Sr2, Ag1, Ag2 and Ag3, a coarser mesh of k-points may change the gradient by up to a quarter, or by 0.04 × 10²¹ V/m² where it is small.", "Where the asymmetry is near 1, Vzz's sign and axis say little."]}, "run_times": {"this_property": ["r²SCAN single point with electric field gradients (6 atoms, 2,548 k-points): 29 s on 16 vCPUs (AMD EPYC).", "r²SCAN single point with electric field gradients (6 atoms, 1,200 k-points): 56 s on 4 vCPUs (AMD EPYC).", "r²SCAN single point (6 atoms, 576 k-points): 46 s on 4 vCPUs (AMD EPYC).", "Together these used 15 vCPU-minutes."]}}